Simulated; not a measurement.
{"formula": "LiBe2PH2", "space_group": "P2_1/m", "property": "refractive index and optical absorption", "method": {"name": "r²SCAN by independent particles, moved to HSE06's gap, without excitons, local fields, phonons or spin–orbit coupling", "program": "dft", "known_error": "In our tests on 54 crystals with direct gaps over 1.2 eV, it missed the refractive index measured below the gap by 3% on average, while Abbe numbers were about a quarter too high, and absorption near the edge was often only half the measured."}, "notes": ["The onsets share the error of HSE06's gap. In our tests on 150 semiconductors to which it gave 1 to 4 eV, HSE06 missed the measured gap by 0.3 eV on average, and was up to about 1 eV too narrow in ionic ones.", "Coordinates of k are in the reciprocal axes of the conventional cell.", "The remaining notes are on the crystal's structure and ground state.", "The gap in r²SCAN is typically 20 to 30% too narrow, by our tests."], "values": {"refractive_index_at_long_wavelengths": 2.19, "electronic_permittivity": 4.8, "refractive_index_at_589_nm": 2.29, "refractive_index_at_589_nm_by_polarisation": {"at 28° from c": 2.17, "along b": 2.34, "at 55° from a": 2.35}, "birefringence_at_long_wavelengths": 0.142, "birefringence_at_589_nm": 0.177, "abbe_number": 18, "onset_of_direct_absorption_at_1_per_μm_eV": 4.44, "onset_above_band_gap_eV": 0.63, "onset_of_direct_absorption_at_10_per_μm_eV": 4.58, "direct_absorption_at_589_nm_per_μm": 0, "efficiency_of_an_ideal_solar_cell_0.5_μm_thick_by_direct_absorption_percent": 0.0}, "structure": {"cell": {"a": 5.862, "b": 4.269, "c": 6.315, "beta": 116.87}, "sites": [["Li", "2e", 0.009, 0.25, 0.3212], ["Be", "4f", 0.3628, 0.0003, 0.0968], ["P", "2e", 0.2776, 0.25, 0.7698], ["H", "2e", 0.3438, 0.25, 0.2537], ["H", "2e", 0.8271, 0.25, 0.9403]], "relaxed_in": "r²SCAN", "starting_structure": "a calculated one from the Alexandria database"}, "ground_state": {"method": "r²SCAN", "program": "dft", "energy_above_hull_meV_per_atom": 0, "magnetic_order": "none"}, "notes_on_the_results": {"notes": ["Every transition is moved up by 0.50 eV, which makes the least direct gap 4.22 eV, as in HSE06. The band gap in HSE06 is 3.81 eV, and without phonons nothing is absorbed between the two.", "The transition across r²SCAN's least direct gap, at the zone-boundary point k = (0.5, 0, −0.5), is forbidden or nearly so: its Kane energy 2|p|²/m is under 0.01 eV. The first transition at that point whose mean Kane energy is 1 eV or more lies 0.63 eV higher.", "Some polarisation reaches 1 per μm at 4.42 eV, and at 4.50 eV all of them do, a spread of 0.08 eV. The first polarisation lies along b and the last at 30° from a, 90° apart.", "Up to 11 eV, the mean ε₂, smoothed by 0.1 eV, has a peak of 10 at 6.5 eV."]}, "run_times": {"this_property": ["HSE06 single point with band energies (12 atoms, 48 k-points, bands at 4 k-points): 7 s on 16 vCPUs (AMD EPYC).", "r²SCAN single point with independent-particle optics (12 atoms, 120 k-points, 60-point k-mesh for the optics, 47 bands, k·p interpolation between the k-points): 28 s on 4 vCPUs (Intel Xeon).", "r²SCAN single point with independent-particle optics (12 atoms, 120 k-points, 1 k-point for the optics, 20 empty bands): 9 s on 4 vCPUs (Intel Xeon).", "Together these used 4.3 vCPU-minutes."]}}